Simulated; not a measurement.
{"formula": "CsK2Ca2Cl7", "space_group": "I4/mmm", "property": "spin–orbit splittings at the band edges", "method": {"name": "r²SCAN with spin–orbit coupling", "program": "dft", "known_error": "In our tests on 11 semiconductors with no atom heavier than tellurium, r²SCAN's split-off energies were typically 5% under the measured ones (in Carrier and Wei, arXiv:cond-mat/0403409), while its gaps are usually too narrow, and its spin splittings have had only one test against measurement (Sakano et al., arXiv:1205.3005)."}, "notes": ["The bands, and so the gap, were made self-consistent with spin–orbit coupling, with no atom moved.", "The crystal has an inversion, which with time reversal keeps every level twofold, so no band's spins are split.", "Coordinates of k are in the reciprocal axes of the conventional cell.", "The remaining notes are on the crystal's structure and ground state.", "The gap of a halide in r²SCAN+rVV10 is typically 25 to 35% too narrow, by our tests."], "values": {"r²SCAN_gap_without_the_coupling_eV": 5.77, "r²SCAN_gap_with_the_coupling_eV": 5.77, "valence_top_at": "zone-boundary point k = (0.5, 0.5, 0)", "conduction_bottom_at": "Γ", "valence_spin_splitting_meV": 0, "valence_spin_splitting_coefficient_α_eV_Å": 0, "conduction_spin_splitting_meV": 0, "conduction_spin_splitting_coefficient_α_eV_Å": 0}, "structure": {"cell": {"a": 5.323, "c": 26.316}, "sites": [["Cs", "2a", 0, 0, 0], ["K", "4e", 0, 0, 0.1817], ["Ca", "4e", 0, 0, 0.3964], ["Cl", "2b", 0, 0, 0.5], ["Cl", "4e", 0, 0, 0.296], ["Cl", "8g", 0, 0.5, 0.101]], "relaxed_in": "r²SCAN+rVV10", "starting_structure": "a calculated one, made by putting other elements into a structure from the Materials Project or the Crystallography Open Database and relaxing it with the learned potential PET-OMat"}, "ground_state": {"method": "r²SCAN+rVV10", "program": "dft", "energy_above_hull_meV_per_atom": 34, "magnetic_order": "none"}, "notes_on_the_results": {"notes": ["Without the coupling, neither edge is a threefold level that lies clear of the other bands, so no split-off energy is given."]}, "run_times": {"this_property": ["r²SCAN single point, 2 runs (12 atoms): 5 s (25 k-points) and 9 s (100 k-points) on 4 vCPUs (AMD EPYC).", "r²SCAN single point with band energies, 2 runs (12 atoms, 25 k-points): 8 s (bands at 7 k-points) and 12 s (bands at 32 k-points) on 4 vCPUs.", "r²SCAN+SOC single point with band energies (12 atoms, 25 k-points, with a search for the band edges over many further k-points): 11 s on 16 vCPUs (Intel Xeon).", "Together these used 5.2 vCPU-minutes."]}}